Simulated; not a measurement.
{"formula": "CaV(PO4)2", "space_group": "C2/m", "property": "band gap", "method": {"name": "HSE06, without phonons or spin–orbit coupling", "program": "dft", "known_error": "In our tests on seven magnetic oxides of Ti or V, HSE06's gap was 0.9 to 2.2 eV wider than the measured one."}, "notes": ["Whether the gap is direct is judged in the zone of the magnetic cell, which is twice as large as the crystal's primitive cell and folds its bands.", "Excitations within a partly filled d shell can absorb light far below this gap.", "The remaining notes are on the crystal's structure and ground state.", "r²SCAN+U can choose the wrong magnetic order, or give one to a crystal that really has none.", "A U can give moments to a compound with one d electron that really has none, as it does the metal SrVO₃, and VO₂, whose ions really pair."], "values": {"band_gap_eV": 3.14, "gap_type": "indirect", "least_direct_gap_eV": 3.21, "sizes_of_the_largest_moments_within_atomic_spheres_μB": {"V": 0.79}}, "structure": {"cell": {"a": 7.852, "b": 5.22, "c": 7, "beta": 92.86}, "sites": [["Ca", "2a", 0, 0, 0], ["V", "2c", 0, 0, 0.5], ["P", "4i", 0.3641, 0, 0.7261], ["O", "4i", 0.2298, 0, 0.5554], ["O", "4i", 0.2889, 0, 0.9186], ["O", "8j", 0.0266, 0.2554, 0.2953]], "relaxed_in": "r²SCAN+U (U = 1 eV on V)", "starting_structure": "a calculated one from the Open Quantum Materials Database"}, "ground_state": {"method": "r²SCAN+U", "program": "dft", "energy_above_hull_meV_per_atom": 0, "band_gap_eV": 1.58, "magnetic_order": "antiferromagnetic"}, "run_times": {"this_property": ["HSE06 single point with band energies (24 atoms, 32 k-points, bands at 2 k-points, spin-polarised): 48 s on 16 vCPUs (AMD EPYC)."]}}